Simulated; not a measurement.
{"formula": "Ba3GaO", "space_group": "Pnma", "property": "surface energy and work function", "of": {"face": "(0 1 0)", "terminations": ["BaGa, with Ba at 2.29 Å beneath it as cut", "Ba, with O at 0.39 Å beneath it as cut"]}, "method": {"name": "r²SCAN+rVV10 on a slab", "program": "dft", "known_error": "In our r²SCAN tests, work functions were 0.2 eV too low on average and up to 0.7 (37 faces of 16 crystals), and five elements' mean surface energies within 21% of measurement; compounds' are untested."}, "notes": ["The surface stress is rough: in our test on one face of a metal, it went from 0.8 to 1.9 N/m with the mesh and the thickness.", "The slab's two sides differ, so its energy and stress are their means, and any pair of numbers is in the order of the terminations.", "The slab is bare and stoichiometric. A learned potential (PET-OMat) chose its cut and starting positions, from which r²SCAN+rVV10 relaxed it, with its middle held. A reconstruction may have been missed, and no other thickness was tried."], "values": {"mean_surface_energy_J_per_m2": 0.63, "work_function_eV": [2.52, 2.38], "mean_tensile_surface_stress_averaged_over_directions_N_per_m": 0.3, "outer_atoms_move_out_from_slab_middle_A": [{"Ba": 0.01, "Ga": -0.53}, {"Ba": -0.01}]}, "structure": {"cell": {"a": 7.641, "b": 10.701, "c": 7.594}, "sites": [["Ba", "4c", 0.005, 0.25, 0.072], ["Ba", "8d", 0.2369, 0.0361, 0.7352], ["Ga", "4c", 0.4851, 0.25, 0.9916], ["O", "4a", 0, 0, 0]], "relaxed_in": "r²SCAN+rVV10", "starting_structure": "a guess, made by putting other elements into another crystal's structure, and relaxing or resizing it with learned potentials", "slab": {"atoms": 20, "thickness_A": 10.7, "surface_cell": {"a": 7.59, "b": 7.64, "gamma": 90.0}}}, "ground_state": {"method": "r²SCAN+rVV10", "program": "dft", "energy_above_hull_meV_per_atom": 0, "magnetic_order": "none"}, "notes_on_the_results": {"notes": ["The cut breaks 6.9 Ba–Ga (3.45 to 3.55 Å) and 3.4 Ba–O (2.73 Å) bonds per nm², besides 6.9 Ba–Ga (3.96 to 4.26 Å) contacts, for the two new faces together.", "Another cut of this face gives 0.72 J/m², as the mean of its two sides."]}, "run_times": {"this_property": ["The learned potential PET-OMat, first guess at the structure, which DFT may not use (20 atoms): 13 s on 4 vCPUs (AMD EPYC).", "The learned potential PET-OMat, screening and relaxations of candidate slabs, 3 runs (at most 112 atoms): from 55 s (1 face) to 4.2 min (12 faces) on 16 vCPUs, summing to 7.1 min.", "r²SCAN+rVV10 relaxation in a fixed cell, 4 runs (cell with vacuum, 5 steps): from 41 s (20 atoms, 25 k-points) to 2.1 min (40 atoms, 15 k-points) on 16 vCPUs (AMD EPYC), summing to 5.5 min.", "r²SCAN+rVV10 single point, 8 runs: from 32 s (20 atoms, 432 k-points) to 2.0 min (40 atoms, 32 k-points, cell with vacuum) on 16 vCPUs (AMD EPYC), summing to 8.9 min.", "Together these used 5.8 vCPU-hours.", "These runs were for 4 cuts of its faces together."]}}